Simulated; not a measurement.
{"formula": "Y3AlO", "space_group": "Cmcm", "property": "electric field gradients and quadrupole couplings", "method": {"name": "r²SCAN", "program": "dft", "known_error": "In our tests on 74 crystals, none a known magnet or with a U, 83 quadrupole couplings lay typically 10% from the measured ones, but small ones can be far off, and in four salts with nearly degenerate d orbitals Fe's Mössbauer splittings were mostly 1.6 to 3 times too large."}, "notes": ["The gradients are for atoms at rest. Vzz is the tensor's principal value of largest size. A coupling is the size of eQVzz/h, for the isotope's tabulated quadrupole moment Q (Stone, IAEA, INDC(NDS)-0833, 2021). A site's number counts its element's sites in the structure's order.", "The gradients are those of the magnetic state, whose order, uneven filling of the orbitals or slight distortion can give a site a gradient or an asymmetry that the structure's symmetry forbids. Where it makes a site's atoms differ, the largest is given. An NQR line leaves out the hyperfine field of that order, which would split it."], "caution": "Some of these results are doubtful; see the notes after them.", "values": {"sites": {"Y1": {"Vzz_1e21_V_per_m2": -7.93, "asymmetry": 0.36}, "Y2": {"Vzz_1e21_V_per_m2": -1.03, "asymmetry": 0.85}, "Al": {"Vzz_1e21_V_per_m2": 2.94, "asymmetry": 0.36, "Vzz_axis": "along a", "isotope": "27Al", "quadrupole_coupling_size_MHz": 10.4, "highest_NQR_line_MHz": 3.05}, "O": {"Vzz_1e21_V_per_m2": 0.87, "asymmetry": 0.28, "isotope": "17O", "quadrupole_coupling_size_MHz": 0.538, "highest_NQR_line_MHz": 0.159}}}, "structure": {"cell": {"a": 3.65, "b": 12.421, "c": 9.548}, "sites": [["Y", "4c", 0, 0.0465, 0.25], ["Y", "8f", 0, 0.3734, 0.0454], ["Al", "4c", 0, 0.7447, 0.25], ["O", "4a", 0, 0, 0]], "relaxed_in": "r²SCAN", "starting_structure": "a calculated one from the Alexandria database"}, "ground_state": {"method": "r²SCAN", "program": "dft", "energy_above_hull_meV_per_atom": 36, "magnetic_order": "ferromagnetic", "kind_of_order_is_decided_in_this_method": false}, "notes_on_the_results": {"notes": ["By Löwdin's projections, Al's p orbital along the axis of Vzz holds 0.71 electrons, and the two across it 0.95 each on average. These counts move charge from anions to cations, so they compare only between sites with like neighbours, and to about 0.03 electron. In our tests such counts followed large changes of a gradient, but not always those of about 10%.", "At Y1, Y2 and O, a coarser mesh of k-points may change the gradient by up to a quarter, or by 0.04 × 10²¹ V/m² where it is small.", "Where the asymmetry is near 1, Vzz's sign and axis say little.", "The remaining notes are on the crystal's structure and ground state.", "Another structure of this formula, one built by analogy with a form of La₃AlO, in space group Pm-3m, lies 24 meV per atom below the crystal.", "The magnetic order is undecided, since a rougher run with opposed spins, which are slight within the atomic spheres, ended near or below parallel spins and wasn't followed up. DFT often gives a metal weak moments that the real one lacks, so this one's may not be real."]}, "run_times": {"this_property": ["r²SCAN single point with electric field gradients, 2 runs (10 atoms, spin-polarised): 47 s (864 k-points) and 64 s (1,920 k-points) on 16 vCPUs (AMD EPYC).", "r²SCAN single point (10 atoms, 432 k-points, spin-polarised): 31 s on 16 vCPUs (AMD EPYC).", "Together these used 38 vCPU-minutes."]}}